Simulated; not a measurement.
{"property": "capture of carriers at a defect's level", "host": "zinc-blende InP", "formula": "InP", "space_group": "F-43m", "defect": "In on a site of P", "symbol": "In_P", "level": "(+2/+1)", "series": ["Capture at the levels of In_P in zinc-blende InP", "Capture at the (+2/+1) level of In_P in zinc-blende InP, alone and with a neighbouring defect", "Capture at the (+2/+1) level of defects on a site of P in zinc-blende InP", "Capture at the (+2/+1) level of In on an anion's site, in several hosts"], "method": "Every value is calculated by DFT, and not measured, in our plane-wave PAW DFT code. Each is under its method's name: the screened hybrid HSE06; DD-r²SCAN, which is r²SCAN with a share of 1/ε∞ = 0.103 of unscreened exact exchange; the middle-range hybrid HISS; or plain r²SCAN, whose gap is too narrow. The cell has 216 sites, on r²SCAN's lattice, with one mean-value k-point and smooth cutoffs centred on 300 eV (HSE06 and HISS) and 360 eV (DD-r²SCAN and r²SCAN). Each charge's start came from a search of many sites, shapes and spins in r²SCAN and HSE06. HSE06 relaxed those starts. To find two states that a downhill path joins, one charge's structure is then given the other charge and relaxed. Each method relaxed both states at those spins, and followed each along the line through the minima, with closed shells kept unpolarised. Lower electronic states were searched for at both minima's structures, and not at the other points. The points take a looser SCF tolerance than the default, which moved a test's energy by under 0.2 meV. Where the carrier leaves its orbital on the defect, the difference of the two curves is extended as a straight line. Levels have Kumagai and Oba's correction (Phys. Rev. B 89, 195205), and count from that method's own band edges. The ions beyond the cell are added, as a second vibration that a point charge displaces, to the relaxation energies, Huang–Rhys factors, light, barriers and cross-sections. Cross-sections follow Alkauskas, Yan and Van de Walle (Phys. Rev. B 90, 075202), on each method's anharmonic curves. All take HSE06's electron–phonon coupling with the bands within 26 meV of the edge, uncorrected for the cell's charge, and a point charge's Sommerfeld factor at HSE06's harmonic mean mass. That analysis is by our own code. There is no spin–orbit coupling, dispersion term, vibrational entropy or narrowing of the gap by vibrations.", "lab_check": {"result": "This kind missed most of the marks that were set before it was compared with measurements. Only its levels passed. The figures are HSE06's, mostly for Si, Ge and GaN, and no gate oxide or silicon nitride was checked.", "levels": "Passed in HSE06 and DD-r²SCAN, and missed in the other two. 55 of 57 were found, and missed by 0.13 eV on average (10% of the gap), and by up to 0.67. DD-r²SCAN's missed by 0.13, HISS's by 0.18 and r²SCAN's by 0.28. Differences within a host missed by 0.14 eV, which is 90% of their mean size, though those over 0.2 eV had the right sign in 93% of pairs. The only three in oxides (Ga₂O₃ and ZnO) were all about 0.4 eV too shallow (34 to 71% of their depth). HSE06's gaps of GaN and AlN are 8% too narrow, and the other hybrids' 5 to 16% too wide. Oxides' gaps may be further off.", "relaxation_energies": "Missed. 20 were too large by 0.17 eV on average (53% of the measured mean), as an offset and not a factor, and the other hybrids' were larger still. In GaN about 0.07 eV of that comes from how the measured ones are defined. Changes within a host were good to 28%, and those over 0.1 eV had the right sign in 96% of pairs. Ten phonon energies were 37% too low, largely as they leave out the ions beyond the cell.", "light": "Missed. All 16 energies were too low, by 0.45 eV on average (17%; DD-r²SCAN's missed by 12% and HISS's by 11%) and by up to 1.3 in ZnO, though changes over 0.2 eV within a host all had the right sign. Ten widths in GaN were within 11% on average, but their order was unreliable.", "cross_sections": "Missed badly. 30 of 44 got a value. The 16 that release under three times their relaxation energy were off by a median factor of 10, and by up to 10⁵. The other 14 were off by a median factor of about 6,000, and by up to 10¹⁰ or more, nearly all too low, as were all 7 at attractive centres.", "barriers": "Missed. The cross-sections' own had a value for only 11, which missed by 0.02 eV on average, or as much as their size. Of the 16 classical barriers on the curves, 8 were under 0.1 eV, and the rest were 0.12 to 2.3 eV. So a high barrier or a small cross-section here doesn't show that the real capture is slow."}, "known_error": "A random sample, of 69 levels of 25 defects, was repeated in HSE06 in a cell about twice as large, at one k-point. In gaps over 2 eV the levels moved by 0.3% of the gap on average, the relaxation energies by 1.5% of their mean and the barriers by 5% of theirs. In narrower gaps those were 1.3%, 7% and 27%, the last mostly in a few cases. Cross-sections typically moved under twofold, but at worst by over 10⁵ (in Ge). By the later, fuller set of those repeats, about one in nine distances between the minima, and one in seven Huang–Rhys factors, moved by 10% or more. Searching 26 crossings in all coordinates changed their barriers by about 20% of their mean, and lowered 5 by over 0.1 eV. In a small cell, VASP's HSE06 repeated 172 sums of the two relaxation energies to 0.3% of their mean in the wider gaps, and to 0.5% in the narrower. In one more it ended in another electronic state, and was 55% higher. A barrier that rests on an extended curve is rough. Searching 47 defects again, with three times the random moves, found a state that was over 0.1 eV lower at 5 of their 154 stable charges (3%), all in oxides.", "definitions": "Q is the mass-weighted distance along the straight line from the higher charge's minimum (x = 0) to the lower's (x = 1). A charge's relaxation energy is its energy at the other's structure above its own minimum. Its phonon energy is from the cell's curvature along Q about that minimum, and its Huang–Rhys factor counts the phonons in its relaxation. A barrier on the curves is the least classical energy at which the two states meet, with the carrier at its band's edge. Tunnelling or a crossing off the line can make a real activation energy far lower, and a repulsive centre's field adds to it. Marcus's is (released − λ)²/4λ, for the mean relaxation energy λ, where the two are within twofold. A capture is inverted if it releases more than the final charge's relaxation energy. Light's energies are vertical ones, between the level and that band's edge. They're given where they lie in the gap and both charges keep the carrier on the defect, and don't show that it glows. A width is at half height, for a Gaussian. It takes one vibration along the line for all those in the cell, and so is narrower than they would give wherever soft and stiff ones both take part. A cross-section is for direct capture by many phonons alone, into one final structure, and is the coefficient over √(3kT/m), with the density-of-states mass. It leaves out capture through excited or hydrogen-like states, other vibrations, Auger capture and light, so a real one can be far larger. The carrier is taken to be in its band, though many oxides trap holes by themselves. A host's atom between the sites, with an empty site beside it, has sometimes just swung aside by about 1 Å, with its bonds whole. A small v is a vacancy.", "notes_with_values_in_HSE06_unless_they_name_another_method": ["Some of these results are doubtful; see the notes after them."], "band_gap_eV": {"HSE06": 1.35, "DD-r²SCAN": 1.48, "HISS": 1.73, "r²SCAN": 1.03}, "level_above_valence_band_eV": {"HSE06": 0.21, "DD-r²SCAN": 0.18, "HISS": 0.3, "r²SCAN": 0.0}, "distance_between_the_minima_u½Å": {"HSE06": 4.54, "DD-r²SCAN": 4.18, "HISS": 5.07, "r²SCAN": 3.25}, "longest_move_of_an_atom_Å": {"HSE06": 0.27, "DD-r²SCAN": 0.23, "HISS": 0.33, "r²SCAN": 0.15}, "part_of_each_relaxation_energy_from_ions_beyond_the_cell_eV": 0.03, "states": [{"charge": 2, "net_spin_μB": 2, "structure_in_HSE06": "One In lies on a 4-fold site of P, with 4 In at 2.87 to 3.34 Å.", "relaxation_is_a_rough_one_from_an_extended_curve_in": "r²SCAN", "relaxation_energy_eV": {"HSE06": 0.26, "DD-r²SCAN": 0.22, "HISS": 0.33, "r²SCAN": 0.16}, "phonon_energy_meV": {"HSE06": 9, "DD-r²SCAN": 9, "HISS": 9, "r²SCAN": 10}, "Huang_Rhys_factor": {"HSE06": 26.0, "DD-r²SCAN": 21.0, "HISS": 32.0, "r²SCAN": 14.0}}, {"charge": 1, "net_spin_μB": 3, "structure_in_HSE06": "One In lies on a 4-fold site of P, with 4 In at 2.86 Å.", "relaxation_energy_eV": {"HSE06": 0.47, "DD-r²SCAN": 0.42, "HISS": 0.59, "r²SCAN": 0.27}, "phonon_energy_meV": {"HSE06": 16, "DD-r²SCAN": 16, "HISS": 16, "r²SCAN": 15}, "Huang_Rhys_factor": {"HSE06": 29.0, "DD-r²SCAN": 26.0, "HISS": 35.0, "r²SCAN": 17.0}}], "electron_capture": {"reaction": "In_P(+2) + e⁻ → In_P(+1)", "centre": "attractive", "energy_released_eV": {"HSE06": 1.14, "DD-r²SCAN": 1.3, "HISS": 1.43, "r²SCAN": 1.03}, "barrier_rests_on_an_extended_curve_in": "HSE06, DD-r²SCAN, HISS and r²SCAN", "barrier_on_the_curves_eV": {"HSE06": 0.16, "DD-r²SCAN": 0.28, "HISS": 0.25, "r²SCAN": 0.27}, "Marcus's_barrier_eV": {"HSE06": 0.41, "DD-r²SCAN": 0.74, "HISS": 0.52, "r²SCAN": 0.78}, "emitted_light_eV": {"HSE06": 0.67, "DD-r²SCAN": 0.87, "HISS": 0.84, "r²SCAN": 0.76}, "its_width_at_0_K_eV": {"HSE06": 0.21, "DD-r²SCAN": 0.2, "HISS": 0.22, "r²SCAN": 0.17}, "doubts_on_the_cross_section": "The coupling along the line is very weak, as it is where symmetry forbids it, so other vibrations, or a band just past the edge, may carry the capture. An attractive centre often captures much faster through its hydrogen-like states.", "direct_multiphonon_cross_section_at_300_K_cm²": {"HSE06": 1.4e-18, "DD-r²SCAN": 2.2e-20, "HISS": 7.5e-20, "r²SCAN": 2.9e-20}, "its_range_among_the_hybrids_in_decades": 1.8, "in_HSE06": {"coupling_eV_per_u½Å": 0.0007, "coupling_taken_at": "In_P(+1)", "Sommerfeld_factor_at_300_K": 7.3, "coefficient_at_300_K_cm³_per_s": 5.9e-11, "cross_section_cm²": {"150 K": 2.9e-20, "450 K": 5.7e-18}, "its_activation_energy_near_300_K_eV": 0.11}}, "hole_capture": {"reaction": "In_P(+1) + h⁺ → In_P(+2)", "centre": "repulsive", "energy_released_eV": {"HSE06": 0.21, "DD-r²SCAN": 0.18, "HISS": 0.3, "r²SCAN": 0.0}, "barrier_on_the_curves_eV": {"HSE06": 0.0, "DD-r²SCAN": 0.0, "HISS": 0.0, "r²SCAN": 0.05}, "Marcus's_barrier_eV": {"HSE06": 0.02, "DD-r²SCAN": 0.02, "HISS": 0.01, "r²SCAN": 0.05}, "absorbed_light_that_frees_the_carrier_eV": {"HSE06": 0.68, "DD-r²SCAN": 0.61, "HISS": 0.89, "r²SCAN": 0.27}, "direct_multiphonon_cross_section_at_300_K_cm²": {"HSE06": 4.6e-15, "DD-r²SCAN": 4.6e-15, "HISS": 6.6e-15, "r²SCAN": 2.1e-16}, "its_range_among_the_hybrids_in_decades": 0.2, "in_HSE06": {"coupling_eV_per_u½Å": 0.015, "coupling_taken_at": "In_P(+2)", "Sommerfeld_factor_at_300_K": 0.081, "coefficient_at_300_K_cm³_per_s": 6.5e-08, "cross_section_cm²": {"150 K": 3e-15, "450 K": 5.1e-15}, "its_activation_energy_near_300_K_eV": 0.01}}, "agreement_between_methods": {"the_level_lies": {"in the gap's lower half": "HSE06, DD-r²SCAN, HISS and r²SCAN"}, "the_lower_barrier_on_the_curves_is": {"the hole's": "HSE06, DD-r²SCAN, HISS and r²SCAN"}, "the_electron's_capture_is": {"inverted": "HSE06, DD-r²SCAN, HISS and r²SCAN"}, "the_hole's_capture_is": {"not inverted": "HSE06, DD-r²SCAN, HISS and r²SCAN"}, "range_of_λ_among_the_hybrids_as_percent_of_its_mean": 35}, "atoms_in_HSE06": {"orbital_that_takes_the_carrier": "By Löwdin's projections at x = 0.5 and one k-point, which can make like atoms differ, it has 31% on In1 (mostly p), 18% on In5 (mostly p), 5% on P2 (mostly p) and 5% on P1 (mostly p), and 6% on the half of the atoms that is furthest from the defect.", "bonds_and_near_distances_that_change_most_Å_from_+2_to_+1": ["In5–In1 3.339 → 2.856", "In7–P2 2.611 → 2.565", "P1–In6 2.611 → 2.565", "In8–P3 2.608 → 2.565", "In5–P3 2.493 → 2.531", "In5–P2 2.495 → 2.531"], "columns": "atom | place at x = 0, in Å from the defect's middle | move to x = 1, in Å | moments at x = 0 and 1, in μB | Bader charges likewise", "nearest_atoms": ["In1 | 0.00 0.00 0.00 | 0.16 0.16 -0.16 | 0.60 0.85 | 0.10 -0.03", "In2 | -1.51 -1.51 -1.91 | 0.02 0.02 0.11 | 0.18 0.23 | 0.76 0.76", "In3 | -1.51 1.91 1.51 | 0.02 -0.11 -0.02 | 0.18 0.23 | 0.76 0.76", "In4 | 1.90 -1.52 1.52 | -0.09 0.03 -0.03 | 0.20 0.23 | 0.76 0.76", "In5 | 1.92 1.93 -1.93 | -0.11 -0.12 0.12 | 0.02 0.23 | 0.85 0.76", "P1 | 3.13 0.10 -3.13 | 0.03 0.04 -0.03 | 0.00 0.06 | -0.96 -0.97", "P2 | 3.13 3.13 -0.10 | 0.03 0.03 -0.04 | 0.00 0.06 | -0.96 -0.97", "P3 | 0.10 3.13 -3.13 | 0.04 0.02 -0.02 | 0.01 0.06 | -0.96 -0.97", "In6 | 4.62 1.64 -4.62 | 0.01 0.01 -0.01 | 0.00 0.02 | 0.97 0.98", "In7 | 4.62 4.62 -1.64 | 0.01 0.01 -0.01 | 0.00 0.02 | 0.97 0.98", "In8 | 1.64 4.62 -4.62 | 0.01 0.00 0.00 | 0.00 0.02 | 0.98 0.98"]}, "curves_in_HSE06": {"columns": "x | Q in u½Å | the cell's energy in eV above its own minimum, of In_P(+2) | of In_P(+1). Brackets mark a point that the curve leaves out, as one charge's electrons are changing their state there or before it, and a dash one that wasn't obtained.", "points": ["-3.33 | -15.13 | 2.604 | –", "-2.49 | -11.30 | 1.413 | –", "-1.67 | -7.58 | 0.614 | (1.941)", "-0.81 | -3.66 | 0.139 | 1.186", "0.00 | 0.00 | 0.000 | 0.445", "0.25 | 1.14 | 0.014 | 0.268", "0.50 | 2.27 | 0.055 | 0.129", "0.75 | 3.41 | 0.127 | 0.035", "1.00 | 4.54 | 0.233 | 0.000", "1.52 | 6.89 | (0.463) | 0.200", "1.86 | 8.45 | – | 0.663", "2.17 | 9.86 | – | 1.472", "2.44 | 11.11 | – | 2.687"]}, "host_crystal": {"primitive_cell_Å": ["2.9534 -2.9534 0.0000", "-2.9534 0.0000 -2.9533", "2.9534 2.9534 0.0000"], "supercell_matrix": [[-3, -6, -3], [-3, 0, 3], [-3, 0, -3]], "nearest_image_Å": 17.7, "means_over_directions_in_r²SCAN": {"optical_permittivity": 9.74, "static_permittivity": 12.7, "mean_longitudinal_optical_phonon_meV": 42}, "masses_of_one_band_and_valley_in_HSE06": {"electron": {"density_of_states": 0.081, "harmonic_mean": 0.081}, "hole": {"density_of_states": 0.68, "harmonic_mean": 0.17}}}, "notes_on_the_results": {"notes_with_values_in_HSE06_unless_they_name_another_method": ["In the search for starts In_P(+2) had another spin within 0.1 eV, so its spin is undecided.", "In this host bonds that should be equal can come out slightly unequal. "]}, "run_times": ["HSE06 relaxation and search for lower electronic states in our DFT code, 3 runs (216 atoms): 32 to 57 s each on one H100.", "HSE06 in our DFT code: both charges' relaxations, the points of both curves, and the searches for lower electronic states (216 atoms): 416 s on one H100.", "HSE06 relaxation of the perfect supercell, and band edges in the primitive cell, in our DFT code (216 atoms): 16 s on one H200.", "HSE06 electron–phonon couplings with the band edges in our DFT code (216 atoms): 265 s on one H100.", "DD-r²SCAN in our DFT code: both charges' relaxations, the points of both curves, and the searches for lower electronic states (216 atoms): 549 s on one H100.", "DD-r²SCAN relaxation of the perfect supercell, and band edges in the primitive cell, in our DFT code (216 atoms): 21 s on one H200.", "HISS in our DFT code: both charges' relaxations, the points of both curves, and the searches for lower electronic states (216 atoms): 435 s on one H100.", "HISS relaxation of the perfect supercell, and band edges in the primitive cell, in our DFT code (216 atoms): 27 s on one H200.", "r²SCAN in our DFT code: both charges' relaxations, the points of both curves, and the searches for lower electronic states (216 atoms): 2,910 s on 32 vCPUs (AMD EPYC 9755).", "r²SCAN relaxation of the perfect supercell, and band edges in the primitive cell, in our DFT code (216 atoms): 27 s on 32 vCPUs (AMD EPYC)."]}